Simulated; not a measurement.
{"series": "A molecule breaks one of a surface atom's bonds (the etchant: H₂O; the proton's relay: none; the surface: diamond(100)-(2×1), with one H on each dimer atom; the site: 1; the atom's end groups: H; the atom's bonds to the solid: 3; the kind of bond: one to the solid)", "what_changes": "the bond", "about": "These values are gathered from the members' own records, and the series may have further members that aren't given here. A pair of members is compared in the methods that have both. The methods disagree on it if two put it in opposite orders, each by more than any stated margin, and it's otherwise too close to tell if one is within that margin. Signs are counted likewise. A percentage is null where the mean size is within the margin. Agreement between methods doesn't show that they're right.", "quantities": [{"quantity": "the barrier from the lowest earlier minimum on the surface to the saddle, in eV", "methods_and_checks": ["Plane-wave PAW DFT on slabs in VASP 6.6.1, with no zero-point terms. A learned potential proposed the structures, r²SCAN+rVV10 converged them, and any other method is a single point on those. Where 17 saddles from the same search were set against experiments, mostly for small molecules on silicon and metals, r²SCAN+rVV10's energy from the gas was off by 0.38 eV on average (70% of their mean size), and too low in 16. Against seven measured activation energies of eliminations from silanes, halodisilanes and germanes in the gas, r²SCAN+rVV10 with zero-point terms was off by 0.18 eV on average (8%), and missed our mark on the changes between like reactions (0.28 eV off, or about 100% of their mean size). On those molecules ωB97M-V (7%) and CCSD(T) (5%) met our marks. The highest step of one atom's removal didn't predict the measured activation energies of eight whole etches of Si and SiO₂, and missed our mark. Three of those, all by halogens or their atoms, had a stage for which no path to a stable product was found, and the other five were off by 0.8 eV on average (about 80%). These checks, and any counts of repeated searches, are from calculations in our DFT code, another code. The quickest 26 of 28 steps that were searched afresh in both codes had the same sort of outcome, though in one a search found only a part of the path. Their r²SCAN+rVV10 barriers and other energies differed by a mean 0.018 eV (under 2%), and by at most 0.05 eV but for two reaction energies (0.13 and 0.28 eV), whose searches probably found different products. The other 2 weren't compared. RPBE has no dispersion term, so can put a state that dispersion binds, as it does a large adsorbed molecule, far too high. The methods' agreement is therefore also counted without it. A value “on a cluster” is a hybrid's on the slab, corrected to the named method on a cluster that is cut from it, and so isn't independent of that hybrid's."], "members": [{"member": "to *C (a back bond)", "r²SCAN+rVV10": 5.11, "CCSD(T) on a cluster": 5.56, "HSE06-D3(BJ)": 5.44, "rev-vdW-DF2": 4.93, "RPBE": 5.27, "ωB97M-V on a cluster": 5.6}, {"member": "to *CH (a dimer bond)", "note": "Its own record lists a doubt. Its saddle is very loose, or another motion's.", "r²SCAN+rVV10": 3.48, "HSE06-D3(BJ)": 3.83, "rev-vdW-DF2": 3.32, "RPBE": 3.61, "ωB97M-V on a cluster": 3.97}], "agreement": {"margin": 0.03, "all methods but CCSD(T) on a cluster and RPBE and ωB97M-V on a cluster": {"on_each_member's_sign": {"agree": 2, "disagree": 0}, "on_each_pair's_order": {"agree": 1, "disagree": 0}}, "all methods": {"on_each_member's_sign": {"agree": 2, "disagree": 0}, "on_each_pair's_order": {"agree": 1, "disagree": 0}}, "HSE06-D3(BJ) against r²SCAN+rVV10": {"on_each_member's_sign": {"agree": 2, "disagree": 0}, "on_each_pair's_order": {"agree": 1, "disagree": 0}, "mean_difference": 0.34, "mean_absolute_difference_as_percent_of_the_mean_size": 7.9, "mean_absolute_difference_in_changes_between_members_as_percent_of_their_mean_size": 1.2}, "rev-vdW-DF2 against r²SCAN+rVV10": {"on_each_member's_sign": {"agree": 2, "disagree": 0}, "on_each_pair's_order": {"agree": 1, "disagree": 0}, "mean_difference": -0.17, "mean_absolute_difference_as_percent_of_the_mean_size": 4.0, "mean_absolute_difference_in_changes_between_members_as_percent_of_their_mean_size": 1.2}, "RPBE against r²SCAN+rVV10": {"on_each_member's_sign": {"agree": 2, "disagree": 0}, "on_each_pair's_order": {"agree": 1, "disagree": 0}, "mean_difference": 0.145, "mean_absolute_difference_as_percent_of_the_mean_size": 3.4, "mean_absolute_difference_in_changes_between_members_as_percent_of_their_mean_size": 1.8}, "ωB97M-V on a cluster against r²SCAN+rVV10": {"on_each_member's_sign": {"agree": 2, "disagree": 0}, "on_each_pair's_order": {"agree": 1, "disagree": 0}, "mean_difference": 0.49, "mean_absolute_difference_as_percent_of_the_mean_size": 11.4, "mean_absolute_difference_in_changes_between_members_as_percent_of_their_mean_size": 0.0}}}, {"quantity": "the largest rise on the whole way from the reactants to the products, any desorption included, in eV", "methods_and_checks": ["Plane-wave PAW DFT on slabs in VASP 6.6.1, with no zero-point terms. A learned potential proposed the structures, r²SCAN+rVV10 converged them, and any other method is a single point on those. Where 17 saddles from the same search were set against experiments, mostly for small molecules on silicon and metals, r²SCAN+rVV10's energy from the gas was off by 0.38 eV on average (70% of their mean size), and too low in 16. Against seven measured activation energies of eliminations from silanes, halodisilanes and germanes in the gas, r²SCAN+rVV10 with zero-point terms was off by 0.18 eV on average (8%), and missed our mark on the changes between like reactions (0.28 eV off, or about 100% of their mean size). On those molecules ωB97M-V (7%) and CCSD(T) (5%) met our marks. The highest step of one atom's removal didn't predict the measured activation energies of eight whole etches of Si and SiO₂, and missed our mark. Three of those, all by halogens or their atoms, had a stage for which no path to a stable product was found, and the other five were off by 0.8 eV on average (about 80%). These checks, and any counts of repeated searches, are from calculations in our DFT code, another code. The quickest 26 of 28 steps that were searched afresh in both codes had the same sort of outcome, though in one a search found only a part of the path. Their r²SCAN+rVV10 barriers and other energies differed by a mean 0.018 eV (under 2%), and by at most 0.05 eV but for two reaction energies (0.13 and 0.28 eV), whose searches probably found different products. The other 2 weren't compared. RPBE has no dispersion term, so can put a state that dispersion binds, as it does a large adsorbed molecule, far too high. The methods' agreement is therefore also counted without it. A value “on a cluster” is a hybrid's on the slab, corrected to the named method on a cluster that is cut from it, and so isn't independent of that hybrid's."], "members": [{"member": "to *C (a back bond)", "r²SCAN+rVV10": 5.11, "CCSD(T) on a cluster": 5.56, "HSE06-D3(BJ)": 5.44, "rev-vdW-DF2": 4.93, "RPBE": 5.33, "ωB97M-V on a cluster": 5.6}, {"member": "to *CH (a dimer bond)", "note": "Its own record lists a doubt. Its saddle is very loose, or another motion's.", "r²SCAN+rVV10": 3.48, "HSE06-D3(BJ)": 3.83, "rev-vdW-DF2": 3.32, "RPBE": 3.67, "ωB97M-V on a cluster": 3.97}], "agreement": {"margin": 0.03, "all methods but CCSD(T) on a cluster and RPBE and ωB97M-V on a cluster": {"on_each_member's_sign": {"agree": 2, "disagree": 0}, "on_each_pair's_order": {"agree": 1, "disagree": 0}}, "all methods": {"on_each_member's_sign": {"agree": 2, "disagree": 0}, "on_each_pair's_order": {"agree": 1, "disagree": 0}}, "HSE06-D3(BJ) against r²SCAN+rVV10": {"on_each_member's_sign": {"agree": 2, "disagree": 0}, "on_each_pair's_order": {"agree": 1, "disagree": 0}, "mean_difference": 0.34, "mean_absolute_difference_as_percent_of_the_mean_size": 7.9, "mean_absolute_difference_in_changes_between_members_as_percent_of_their_mean_size": 1.2}, "rev-vdW-DF2 against r²SCAN+rVV10": {"on_each_member's_sign": {"agree": 2, "disagree": 0}, "on_each_pair's_order": {"agree": 1, "disagree": 0}, "mean_difference": -0.17, "mean_absolute_difference_as_percent_of_the_mean_size": 4.0, "mean_absolute_difference_in_changes_between_members_as_percent_of_their_mean_size": 1.2}, "RPBE against r²SCAN+rVV10": {"on_each_member's_sign": {"agree": 2, "disagree": 0}, "on_each_pair's_order": {"agree": 1, "disagree": 0}, "mean_difference": 0.205, "mean_absolute_difference_as_percent_of_the_mean_size": 4.8, "mean_absolute_difference_in_changes_between_members_as_percent_of_their_mean_size": 1.8}, "ωB97M-V on a cluster against r²SCAN+rVV10": {"on_each_member's_sign": {"agree": 2, "disagree": 0}, "on_each_pair's_order": {"agree": 1, "disagree": 0}, "mean_difference": 0.49, "mean_absolute_difference_as_percent_of_the_mean_size": 11.4, "mean_absolute_difference_in_changes_between_members_as_percent_of_their_mean_size": 0.0}}}, {"quantity": "the saddle's energy from the gas, in eV", "methods_and_checks": ["Plane-wave PAW DFT on slabs in VASP 6.6.1, with no zero-point terms. A learned potential proposed the structures, r²SCAN+rVV10 converged them, and any other method is a single point on those. Where 17 saddles from the same search were set against experiments, mostly for small molecules on silicon and metals, r²SCAN+rVV10's energy from the gas was off by 0.38 eV on average (70% of their mean size), and too low in 16. Against seven measured activation energies of eliminations from silanes, halodisilanes and germanes in the gas, r²SCAN+rVV10 with zero-point terms was off by 0.18 eV on average (8%), and missed our mark on the changes between like reactions (0.28 eV off, or about 100% of their mean size). On those molecules ωB97M-V (7%) and CCSD(T) (5%) met our marks. The highest step of one atom's removal didn't predict the measured activation energies of eight whole etches of Si and SiO₂, and missed our mark. Three of those, all by halogens or their atoms, had a stage for which no path to a stable product was found, and the other five were off by 0.8 eV on average (about 80%). These checks, and any counts of repeated searches, are from calculations in our DFT code, another code. The quickest 26 of 28 steps that were searched afresh in both codes had the same sort of outcome, though in one a search found only a part of the path. Their r²SCAN+rVV10 barriers and other energies differed by a mean 0.018 eV (under 2%), and by at most 0.05 eV but for two reaction energies (0.13 and 0.28 eV), whose searches probably found different products. The other 2 weren't compared. RPBE has no dispersion term, so can put a state that dispersion binds, as it does a large adsorbed molecule, far too high. The methods' agreement is therefore also counted without it. A value “on a cluster” is a hybrid's on the slab, corrected to the named method on a cluster that is cut from it, and so isn't independent of that hybrid's."], "members": [{"member": "to *C (a back bond)", "r²SCAN+rVV10": 4.97, "CCSD(T) on a cluster": 5.46, "HSE06-D3(BJ)": 5.33, "rev-vdW-DF2": 4.83, "RPBE": 5.33, "ωB97M-V on a cluster": 5.5}, {"member": "to *CH (a dimer bond)", "note": "Its own record lists a doubt. Its saddle is very loose, or another motion's.", "r²SCAN+rVV10": 3.32, "HSE06-D3(BJ)": 3.71, "rev-vdW-DF2": 3.2, "RPBE": 3.67, "ωB97M-V on a cluster": 3.85}], "agreement": {"margin": 0.03, "all methods but CCSD(T) on a cluster and RPBE and ωB97M-V on a cluster": {"on_each_member's_sign": {"agree": 2, "disagree": 0}, "on_each_pair's_order": {"agree": 1, "disagree": 0}}, "all methods": {"on_each_member's_sign": {"agree": 2, "disagree": 0}, "on_each_pair's_order": {"agree": 1, "disagree": 0}}, "HSE06-D3(BJ) against r²SCAN+rVV10": {"on_each_member's_sign": {"agree": 2, "disagree": 0}, "on_each_pair's_order": {"agree": 1, "disagree": 0}, "mean_difference": 0.375, "mean_absolute_difference_as_percent_of_the_mean_size": 9.0, "mean_absolute_difference_in_changes_between_members_as_percent_of_their_mean_size": 1.8}, "rev-vdW-DF2 against r²SCAN+rVV10": {"on_each_member's_sign": {"agree": 2, "disagree": 0}, "on_each_pair's_order": {"agree": 1, "disagree": 0}, "mean_difference": -0.13, "mean_absolute_difference_as_percent_of_the_mean_size": 3.1, "mean_absolute_difference_in_changes_between_members_as_percent_of_their_mean_size": 1.2}, "RPBE against r²SCAN+rVV10": {"on_each_member's_sign": {"agree": 2, "disagree": 0}, "on_each_pair's_order": {"agree": 1, "disagree": 0}, "mean_difference": 0.355, "mean_absolute_difference_as_percent_of_the_mean_size": 8.6, "mean_absolute_difference_in_changes_between_members_as_percent_of_their_mean_size": 0.6}, "ωB97M-V on a cluster against r²SCAN+rVV10": {"on_each_member's_sign": {"agree": 2, "disagree": 0}, "on_each_pair's_order": {"agree": 1, "disagree": 0}, "mean_difference": 0.53, "mean_absolute_difference_as_percent_of_the_mean_size": 12.8, "mean_absolute_difference_in_changes_between_members_as_percent_of_their_mean_size": 0.0}}}, {"quantity": "the adsorption energy, in eV", "methods_and_checks": ["Plane-wave PAW DFT on slabs in VASP 6.6.1, with no zero-point terms. A learned potential proposed the structures, r²SCAN+rVV10 converged them, and any other method is a single point on those. Where 17 saddles from the same search were set against experiments, mostly for small molecules on silicon and metals, r²SCAN+rVV10's energy from the gas was off by 0.38 eV on average (70% of their mean size), and too low in 16. Against seven measured activation energies of eliminations from silanes, halodisilanes and germanes in the gas, r²SCAN+rVV10 with zero-point terms was off by 0.18 eV on average (8%), and missed our mark on the changes between like reactions (0.28 eV off, or about 100% of their mean size). On those molecules ωB97M-V (7%) and CCSD(T) (5%) met our marks. The highest step of one atom's removal didn't predict the measured activation energies of eight whole etches of Si and SiO₂, and missed our mark. Three of those, all by halogens or their atoms, had a stage for which no path to a stable product was found, and the other five were off by 0.8 eV on average (about 80%). These checks, and any counts of repeated searches, are from calculations in our DFT code, another code. The quickest 26 of 28 steps that were searched afresh in both codes had the same sort of outcome, though in one a search found only a part of the path. Their r²SCAN+rVV10 barriers and other energies differed by a mean 0.018 eV (under 2%), and by at most 0.05 eV but for two reaction energies (0.13 and 0.28 eV), whose searches probably found different products. The other 2 weren't compared. RPBE has no dispersion term, so can put a state that dispersion binds, as it does a large adsorbed molecule, far too high. The methods' agreement is therefore also counted without it. A value “on a cluster” is a hybrid's on the slab, corrected to the named method on a cluster that is cut from it, and so isn't independent of that hybrid's."], "members": [{"member": "to *C (a back bond)", "r²SCAN+rVV10": -0.14, "CCSD(T) on a cluster": -0.1, "HSE06-D3(BJ)": -0.11, "rev-vdW-DF2": -0.11, "RPBE": 0.06, "ωB97M-V on a cluster": -0.1}, {"member": "to *CH (a dimer bond)", "note": "Its own record lists a doubt.", "r²SCAN+rVV10": -0.15, "CCSD(T) on a cluster": -0.11, "HSE06-D3(BJ)": -0.12, "rev-vdW-DF2": -0.12, "RPBE": 0.06, "ωB97M-V on a cluster": -0.12}], "agreement": {"margin": 0.03, "all methods but CCSD(T) on a cluster and RPBE and ωB97M-V on a cluster": {"on_each_member's_sign": {"agree": 2, "disagree": 0}, "on_each_pair's_order": {"agree": 0, "disagree": 0, "too_close_to_tell": 1}}, "all methods": {"on_each_member's_sign": {"agree": 0, "disagree": 2}, "on_each_pair's_order": {"agree": 0, "disagree": 0, "too_close_to_tell": 1}}, "HSE06-D3(BJ) against r²SCAN+rVV10": {"on_each_member's_sign": {"agree": 2, "disagree": 0}, "on_each_pair's_order": {"agree": 0, "disagree": 0, "too_close_to_tell": 1}, "mean_difference": 0.03, "mean_absolute_difference_as_percent_of_the_mean_size": 20.7, "mean_absolute_difference_in_changes_between_members_as_percent_of_their_mean_size": null}, "rev-vdW-DF2 against r²SCAN+rVV10": {"on_each_member's_sign": {"agree": 2, "disagree": 0}, "on_each_pair's_order": {"agree": 0, "disagree": 0, "too_close_to_tell": 1}, "mean_difference": 0.03, "mean_absolute_difference_as_percent_of_the_mean_size": 20.7, "mean_absolute_difference_in_changes_between_members_as_percent_of_their_mean_size": null}, "CCSD(T) on a cluster against r²SCAN+rVV10": {"on_each_member's_sign": {"agree": 2, "disagree": 0}, "on_each_pair's_order": {"agree": 0, "disagree": 0, "too_close_to_tell": 1}, "mean_difference": 0.04, "mean_absolute_difference_as_percent_of_the_mean_size": 27.6, "mean_absolute_difference_in_changes_between_members_as_percent_of_their_mean_size": null}, "RPBE against r²SCAN+rVV10": {"on_each_member's_sign": {"agree": 0, "disagree": 2}, "on_each_pair's_order": {"agree": 0, "disagree": 0, "too_close_to_tell": 1}, "mean_difference": 0.205, "mean_absolute_difference_as_percent_of_the_mean_size": 141.4, "mean_absolute_difference_in_changes_between_members_as_percent_of_their_mean_size": null}, "ωB97M-V on a cluster against r²SCAN+rVV10": {"on_each_member's_sign": {"agree": 2, "disagree": 0}, "on_each_pair's_order": {"agree": 0, "disagree": 0, "too_close_to_tell": 1}, "mean_difference": 0.035, "mean_absolute_difference_as_percent_of_the_mean_size": 24.1, "mean_absolute_difference_in_changes_between_members_as_percent_of_their_mean_size": null}}}, {"quantity": "the reaction energy, in eV", "methods_and_checks": ["Plane-wave PAW DFT on slabs in VASP 6.6.1, with no zero-point terms. A learned potential proposed the structures, r²SCAN+rVV10 converged them, and any other method is a single point on those. Where 17 saddles from the same search were set against experiments, mostly for small molecules on silicon and metals, r²SCAN+rVV10's energy from the gas was off by 0.38 eV on average (70% of their mean size), and too low in 16. Against seven measured activation energies of eliminations from silanes, halodisilanes and germanes in the gas, r²SCAN+rVV10 with zero-point terms was off by 0.18 eV on average (8%), and missed our mark on the changes between like reactions (0.28 eV off, or about 100% of their mean size). On those molecules ωB97M-V (7%) and CCSD(T) (5%) met our marks. The highest step of one atom's removal didn't predict the measured activation energies of eight whole etches of Si and SiO₂, and missed our mark. Three of those, all by halogens or their atoms, had a stage for which no path to a stable product was found, and the other five were off by 0.8 eV on average (about 80%). These checks, and any counts of repeated searches, are from calculations in our DFT code, another code. The quickest 26 of 28 steps that were searched afresh in both codes had the same sort of outcome, though in one a search found only a part of the path. Their r²SCAN+rVV10 barriers and other energies differed by a mean 0.018 eV (under 2%), and by at most 0.05 eV but for two reaction energies (0.13 and 0.28 eV), whose searches probably found different products. The other 2 weren't compared. RPBE has no dispersion term, so can put a state that dispersion binds, as it does a large adsorbed molecule, far too high. The methods' agreement is therefore also counted without it. A value “on a cluster” is a hybrid's on the slab, corrected to the named method on a cluster that is cut from it, and so isn't independent of that hybrid's."], "members": [{"member": "to *C (a back bond)", "r²SCAN+rVV10": 3.49, "CCSD(T) on a cluster": 3.61, "HSE06-D3(BJ)": 3.58, "rev-vdW-DF2": 3.5, "RPBE": 4.1, "ωB97M-V on a cluster": 3.59}, {"member": "to *CH (a dimer bond)", "note": "Its own record lists a doubt.", "r²SCAN+rVV10": 1.6, "CCSD(T) on a cluster": 1.73, "HSE06-D3(BJ)": 1.68, "rev-vdW-DF2": 1.69, "RPBE": 2.38, "ωB97M-V on a cluster": 1.68}], "agreement": {"margin": 0.03, "all methods but CCSD(T) on a cluster and RPBE and ωB97M-V on a cluster": {"on_each_member's_sign": {"agree": 2, "disagree": 0}, "on_each_pair's_order": {"agree": 1, "disagree": 0}}, "all methods": {"on_each_member's_sign": {"agree": 2, "disagree": 0}, "on_each_pair's_order": {"agree": 1, "disagree": 0}}, "HSE06-D3(BJ) against r²SCAN+rVV10": {"on_each_member's_sign": {"agree": 2, "disagree": 0}, "on_each_pair's_order": {"agree": 1, "disagree": 0}, "mean_difference": 0.085, "mean_absolute_difference_as_percent_of_the_mean_size": 3.3, "mean_absolute_difference_in_changes_between_members_as_percent_of_their_mean_size": 0.5}, "rev-vdW-DF2 against r²SCAN+rVV10": {"on_each_member's_sign": {"agree": 2, "disagree": 0}, "on_each_pair's_order": {"agree": 1, "disagree": 0}, "mean_difference": 0.05, "mean_absolute_difference_as_percent_of_the_mean_size": 2.0, "mean_absolute_difference_in_changes_between_members_as_percent_of_their_mean_size": 4.2}, "CCSD(T) on a cluster against r²SCAN+rVV10": {"on_each_member's_sign": {"agree": 2, "disagree": 0}, "on_each_pair's_order": {"agree": 1, "disagree": 0}, "mean_difference": 0.125, "mean_absolute_difference_as_percent_of_the_mean_size": 4.9, "mean_absolute_difference_in_changes_between_members_as_percent_of_their_mean_size": 0.5}, "RPBE against r²SCAN+rVV10": {"on_each_member's_sign": {"agree": 2, "disagree": 0}, "on_each_pair's_order": {"agree": 1, "disagree": 0}, "mean_difference": 0.695, "mean_absolute_difference_as_percent_of_the_mean_size": 27.3, "mean_absolute_difference_in_changes_between_members_as_percent_of_their_mean_size": 9.0}, "ωB97M-V on a cluster against r²SCAN+rVV10": {"on_each_member's_sign": {"agree": 2, "disagree": 0}, "on_each_pair's_order": {"agree": 1, "disagree": 0}, "mean_difference": 0.09, "mean_absolute_difference_as_percent_of_the_mean_size": 3.5, "mean_absolute_difference_in_changes_between_members_as_percent_of_their_mean_size": 1.1}}}]}